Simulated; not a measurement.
{"formula": "BaZnF4", "space_group": "Cmc2_1", "property": "relaxed structure and ground state", "method": {"name": "revPBE", "program": "dft", "in_general": "The crystal is relaxed with density functional theory in a plane-wave PAW code, using revPBE, a GGA functional, with spin. DFT starts from a learned potential's guess (PET-MAD or PET-OMat) where that lies near the starting structure, and from the starting structure too where the guess goes far. A few collinear magnetic orders are tried wherever a moment survives, and the relaxation keeps the starting symmetry unless such an order lowers it. All this is at 0 K, for perfectly ordered crystals, without zero-point energy, spin–orbit coupling, a Hubbard U or long-range dispersion forces."}, "structure": {"cell": {"a": 4.264, "b": 15.263, "c": 6.048}, "sites": [["Ba", "4a", 0, 0.1515, 0], ["Zn", "4a", 0, 0.4156, 0.0457], ["F", "4a", 0, 0.0798, 0.5726], ["F", "4a", 0, 0.3027, 0.2367], ["F", "4a", 0, 0.3392, 0.7715], ["F", "4a", 0, 0.4686, 0.3837]], "relaxed_in": "revPBE", "starting_structure": "a measured one from the Crystallography Open Database", "before_relaxation": {"space_group": "Cmc2_1", "cell": {"a": 4.204, "b": 14.573, "c": 5.848}, "sites": [["Ba", "4a", 0, 0.1474, 0], ["Zn", "4a", 0, 0.413, 0.037], ["F", "4a", 0, 0.0807, 0.5455], ["F", "4a", 0, 0.3022, 0.2374], ["F", "4a", 0, 0.3336, 0.7662], ["F", "4a", 0, 0.4712, 0.3626]]}}, "values": {"volume_Å3_per_atom": 16.4, "density_g_per_cm3": 4.7, "formation_energy_eV_per_atom": -2.993, "band_gap_eV": 4.65, "least_direct_gap_eV": 4.78, "magnetic_order": "none"}, "measured": ["Measured at 290 K: a = 4.204 Å, b = 14.573 Å and c = 5.848 Å (Posse et al., Acta Crystallographica B, 2009; COD 2104455). The relaxed volume is 9.9% larger. In the measured cell, the relaxed fractional coordinates put every atom within 0.10 Å of its measured place."], "notes_on_the_results": {"notes": ["Relaxed BaZnF₄: space group Cmc2_1, 12 atoms in the primitive cell, 16.40 Å³ per atom, 4.70 g/cm³", "Neighbours: Ba has 11 F at 2.69 to 3.63 Å [2 more F at 4.21 Å]. Zn has 6 F at 2.02 to 2.20 Å [ZnF₆ octahedron, angles 78 to 97°]. F1 has 2 Zn at 2.14 Å (171° apart) and 3 Ba (1 at 2.81, 1 at 3.56 and 1 at 3.63 Å). F2 has 1 Zn at 2.07 Å and 3 Ba (1 at 2.72 and 2 at 2.75 Å). F3 has 1 Zn at 2.03 Å and 3 Ba (2 at 2.69 and 1 at 3.18 Å). F4 has 2 Zn at 2.02 and 2.20 Å (141° apart) and 2 Ba at 2.90 Å. The shortest Ba–Zn distance is 3.63 Å and Zn–Zn 3.97 Å.", "Formation energy: −2.993 eV per atom, from bcc Ba (space group Im-3m), hcp Zn (space group P6_3/mmc) and F₂ molecules.", "Magnetism: no moments survive from a start with parallel spins.", "Band gap (revPBE): 4.65 eV, indirect, from the zone-boundary point k = (0.5, 0.5, 0) to Γ. The least direct gap is 4.78 eV, at Γ. Here k is in the reciprocal axes of the conventional cell."]}, "run_times": {"this_calculation": ["revPBE single point, 2 runs (12 atoms): 7 s (200 k-points) and 11 s (48 k-points, spin-polarised) on 4 vCPUs (AMD EPYC).", "revPBE relaxation (12 atoms, 48 k-points, 11 steps): 34 s on 4 vCPUs (AMD EPYC).", "revPBE single point with band energies, 2 runs (12 atoms, 48 k-points): 6 s (bands at 21 k-points) and 14 s (bands at 83 k-points) on 4 vCPUs (AMD EPYC).", "Together these used 4.8 vCPU-minutes."]}}